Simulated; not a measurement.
{"formula": "FeSiO3", "space_group": "P2_1/c", "property": "relaxed structure and formation energy", "method": {"name": "r²SCAN+U (U = 2.5 eV on Fe)", "program": "dft", "known_error": "On oxides and halides with a U in our tests, it missed measured formation enthalpies by 0.03 eV per atom and volumes by 1% on average. Its competing phases and elements may have used any of our builds. Put on one zero, their energies agreed within 0.13 meV per atom in nine of ten, but about one magnetic run in fifty ended in another state."}, "notes": ["The hull is built from a list of measured and predicted phases of these elements, in the same method. Most of those were relaxed by a learned potential and then loosely by DFT, which in a few left the potential's cell as it was.", "The energies of the metals with a U, and of O₂, F₂ and Cl₂, each have a shift that is fitted to measured formation enthalpies.", "A label such as Fe1 counts that element's sites, in the structure's order.", "The measured crystal that matches it was made under high pressure, and may be only metastable at normal pressure.", "The formation energy is relative to Fe's fitted energy, diamond Si and O₂'s fitted energy.", "The relaxed crystal is itself among the listed phases, one from the Materials Project.", "In our tests on oxides, the gap in r²SCAN with a U missed measured ones by 0.5 eV on average, and was about as often too wide as too narrow.", "r²SCAN+U can choose the wrong magnetic order, or give one to a crystal that really has none."], "caution": "Some of these results are doubtful; see the notes after them.", "structure": {"cell": {"a": 9.491, "b": 9.099, "c": 5.251, "beta": 103.27}, "sites": [["Fe", "4e", 0.257, 0.0125, 0.0303], ["Fe", "4e", 0.25, 0.6546, 0.0249], ["Si", "4e", 0.0469, 0.1612, 0.2531], ["Si", "4e", 0.4474, 0.1665, 0.69], ["O", "4e", 0.1058, 0.2318, 0.0068], ["O", "4e", 0.1282, 0.0051, 0.2904], ["O", "4e", 0.1276, 0.6587, 0.3125], ["O", "4e", 0.3682, 0.0197, 0.7529], ["O", "4e", 0.3769, 0.6659, 0.7344], ["O", "4e", 0.3956, 0.203, 0.3721]], "relaxed_in": "r²SCAN+U (U = 2.5 eV on Fe)", "before_relaxation": {"source": "a measured one from the Crystallography Open Database", "space_group": "P2_1/c", "cell": {"a": 9.458, "b": 9.081, "c": 5.235, "beta": 103.21}, "sites": [["Fe", "4e", 0.2256, 0.0145, 0.0017], ["Fe", "4e", 0.2512, 0.6538, 0.025], ["Si", "4e", 0.0454, 0.1616, 0.2539], ["Si", "4e", 0.4469, 0.1666, 0.69], ["O", "4e", 0.106, 0.234, 0.009], ["O", "4e", 0.125, 0.004, 0.29], ["O", "4e", 0.129, 0.662, 0.307], ["O", "4e", 0.367, 0.019, 0.754], ["O", "4e", 0.379, 0.663, 0.742], ["O", "4e", 0.392, 0.202, 0.362]]}}, "values": {"formation_energy_eV_per_atom": -2.478, "energy_above_hull_meV_per_atom": 0, "band_gap_eV": 2.69, "gap_is_direct": true, "least_direct_gap_eV": 2.69, "density_g_per_cm3": 3.97, "volume_Å3_per_atom": 11.03, "magnetic_order": "antiferromagnetic", "kind_of_order_is_decided_in_this_method": true, "net_moment_μB_per_formula_unit": 0.0, "dimensions_of_bonding": 3, "is_polar": false, "nearest_neighbours_Å": {"Si–O": 1.6, "Fe–O": 1.99}, "neighbours": {"Fe1": "6 O (4 at 1.99 to 2.14 and 2 at 2.44 to 2.62 Å) [1 more O at 3.10 Å]", "Fe2": "6 O at 2.08 to 2.21 Å [FeO₆ octahedron, angles 81 to 97°]", "Si1 and Si2": "4 O at 1.60 to 1.67 Å [SiO₄ tetrahedron, angles 102 to 117°]", "O1 and O6": "2 Si at 1.64 to 1.67 Å (131 to 139° apart) and 1 Fe at 2.44 to 2.62 Å", "O2 and O4": "1 Si at 1.60 to 1.61 Å and 2 Fe at 1.99 to 2.14 Å", "O3 and O5": "1 Si at 1.61 to 1.62 Å and 3 Fe at 2.11 to 2.21 Å"}, "shortest_distances_of_other_pairs_Å": {"Fe–Si": 2.87, "Fe–Fe": 3.02, "Si–Si": 3.03}, "lowest_mixture_of_other_formulas": [{"formula": "Fe2SiO4", "space_group": "Pnma", "share_of_atoms": 0.7, "formation_energy_eV_per_atom": -2.203, "structure_is_from": "the Materials Project"}, {"formula": "SiO2", "space_group": "P3_221", "share_of_atoms": 0.3, "formation_energy_eV_per_atom": -3.12, "structure_is_from": "the Materials Project"}], "energy_above_that_mixture_meV_per_atom": 0}, "measured": ["Measured at an unlisted temperature: a = 9.458 Å, b = 9.081 Å, c = 5.235 Å and β = 103.21° (American Mineralogist 79, 1032, 1994; COD 9001627). That crystal was made under high pressure. The relaxed volume is 0.8% larger. In the measured cell, the relaxed fractional coordinates put the farthest atom 0.30 Å from its measured place.", "Measured: density 4.005 g/cm³ (clinoferrosilite, 298 K, X-ray diffraction).", "Measured: formation enthalpy -2387.2 kJ/mol for Fe2Si2O6 (clinoferrosilite, 298 K).", "Measured: formation enthalpy -286 kcal/mol (clinoferrosilite).", "Measured on FeSiO3 (Pbca): volume 10.94 Å³/atom (diffraction).", "Measured on FeSiO3 (Pbca): volume 10.94 Å³/atom (297 K, diffraction)."], "notes_on_the_results": {"notes": ["DFT reaches this structure both by itself and after a learned potential has taken the relaxation's first steps. No distortion of lower symmetry was looked for, except any that an order of spins or orbitals brings, so the crystal may be unstable against one.", "Through its 6 O, Fe1 shares edges with 3 Fe and 1 Si, and corners with 6 Si. Through its 6 O, Fe2 shares edges with 5 Fe, and corners with 6 Si. Through its 4 O, Si1 shares an edge with 1 Fe, and corners with 5 Fe and 2 Si (Si–O–Si 139°). Through its 4 O, Si2 shares corners with 7 Fe and 2 Si (Si–O–Si 131°).", "Another structure of this formula, a measured one (COD 9006422) in space group Pbca, is level with the crystal, and has nearly the same volume.", "Occupations of the d shells' natural orbitals, out of 1 for each spin, with U = 2.5 eV on Fe: Fe1, majority 1.00 × 4, 0.99 and minority 0.99, 0.13, 0.06, 0.04 × 2; Fe2, majority 1.00 × 3, 0.99 × 2 and minority 0.98, 0.10, 0.09, 0.03 × 2.", "The electrons with a U may settle in several states, and this is the lowest that a search found in this cell.", "The band gap is direct, at Γ."]}, "run_times": {"relaxation_and_ground_state": ["The learned potential PET-OMat, first guess at the structure, which DFT may not use (40 atoms): 18 s on 4 vCPUs (AMD EPYC).", "r²SCAN+U single point, 62 runs (spin-polarised): from 11 s (40 atoms, 24 k-points, light settings) to 2.5 min (40 atoms, 84 k-points) on 16 vCPUs (AMD EPYC), summing to 31 min.", "r²SCAN+U single point, 3 runs (40 atoms, light settings): from 23 s (24 k-points) to 43 s (12 k-points, spin-polarised) on 4 vCPUs (AMD EPYC), summing to 1.8 min.", "r²SCAN+U search for the lowest filling of the orbitals, 3 runs (40 atoms, 6 k-points, spin-polarised, light settings): 92 s to 6.2 min each on 4 vCPUs (AMD EPYC), summing to 13 min.", "r²SCAN+U relaxation, 2 runs (40 atoms, spin-polarised): 30 s (16 k-points, 6 steps) and 56 s (24 k-points, 8 steps) on 16 vCPUs (AMD EPYC).", "r²SCAN+U single point with band energies, 2 runs (40 atoms, 84 k-points, spin-polarised): 54 s (bands at 10 k-points) and 2.0 min (bands at 66 k-points) on 16 vCPUs (AMD EPYC).", "Together these used 10 vCPU-hours."]}}